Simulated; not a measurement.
{"series": "MoF* → Mo* + F* on tetragonal MoSi₂(112)", "what_changes": "the layer that covers the face", "about": "These values are gathered from the members' own records, and the series may have further members that aren't given here. A pair of members is compared in the methods that have both. The methods disagree on it if two put it in opposite orders, each by more than any stated margin, and it's otherwise too close to tell if one is within that margin. Signs are counted likewise. A percentage is null where the mean size is within the margin. Agreement between methods doesn't show that they're right.", "quantities": [{"quantity": "the top above the reactants, in eV", "methods_and_checks": ["Plane-wave PAW DFT. rev-vdW-DF2 made the structures and vibrations, from starts that learned potentials proposed, and r²SCAN+rVV10, optB88-vdW and RPBE are single points on those structures. optB88-vdW is close kin to rev-vdW-DF2, so their agreement shows little. RPBE has no dispersion, so it binds large fragments too weakly, to the slab and to each other. A star marks what is adsorbed. Energies are electronic, with no zero-point energy unless they say so. PET-MAD ran with D3 dispersion. A covered cell keeps its whole layer, and no barrier to getting through that is counted. Against 15 barriers of small molecules on Ru, Rh, Ir and NiAl, derived from measurements (three are those of functionals that match molecular beams, one of them RPBE), the mean absolute error was 0.41 eV (46% of the mean size) in rev-vdW-DF2, 0.50 (55%) in r²SCAN+rVV10, 0.35 (39%) in optB88-vdW and 0.16 (18%) in RPBE. On average rev-vdW-DF2 put the 7 from the gas 0.56 eV (77%) too low, the 5 splittings on the surface 0.29 eV (31%) too low and the 3 recombinations 0.28 eV (22%) too high. In rev-vdW-DF2, 29 differences between them of over 0.2 eV (0.87 on average) were 58% off, and 86% had the right sign. So rev-vdW-DF2 missed our pass mark (0.2 eV and 25%, with differences under 50% off and 85% right in sign). RPBE met it. Trends between faces are barely tested. No measured case had a halogen, a precursor or a large ligand, or was on Mo or a silicide. That check is of clean faces. Among spectators only two values were checked, water's binding among O on Ru and CO's barrier to burning among O on Rh (with 0.44 of a layer, against the measured 0.5), and the mean absolute error was 0.18 eV (20% of the mean size) in rev-vdW-DF2, 0.33 (37%) in r²SCAN+rVV10, 0.18 (21%) in optB88-vdW and 0.27 (30%) in RPBE. These are too few for a pass."], "members": [{"member": "none", "rev-vdW-DF2": 0.64, "r²SCAN+rVV10": 0.63, "optB88-vdW": 0.65, "RPBE": 0.72}, {"member": "F*, 15 in the cell, or 12.1 a nm²", "note": "Its own record lists doubts. ", "rev-vdW-DF2": 2.64, "r²SCAN+rVV10": 2.25, "optB88-vdW": 2.57, "RPBE": 3.26}], "agreement": {"margin": 0.05, "all methods but RPBE": {"on_each_member's_sign": {"agree": 2, "disagree": 0}, "on_each_pair's_order": {"agree": 1, "disagree": 0}}, "all methods": {"on_each_member's_sign": {"agree": 2, "disagree": 0}, "on_each_pair's_order": {"agree": 1, "disagree": 0}}, "r²SCAN+rVV10 against rev-vdW-DF2": {"on_each_member's_sign": {"agree": 2, "disagree": 0}, "on_each_pair's_order": {"agree": 1, "disagree": 0}, "mean_difference": -0.2, "mean_absolute_difference_as_percent_of_the_mean_size": 12.2, "mean_absolute_difference_in_changes_between_members_as_percent_of_their_mean_size": 19.0}, "optB88-vdW against rev-vdW-DF2": {"on_each_member's_sign": {"agree": 2, "disagree": 0}, "on_each_pair's_order": {"agree": 1, "disagree": 0}, "mean_difference": -0.03, "mean_absolute_difference_as_percent_of_the_mean_size": 2.4, "mean_absolute_difference_in_changes_between_members_as_percent_of_their_mean_size": 4.0}, "RPBE against rev-vdW-DF2": {"on_each_member's_sign": {"agree": 2, "disagree": 0}, "on_each_pair's_order": {"agree": 1, "disagree": 0}, "mean_difference": 0.35, "mean_absolute_difference_as_percent_of_the_mean_size": 21.3, "mean_absolute_difference_in_changes_between_members_as_percent_of_their_mean_size": 27.0}}}]}